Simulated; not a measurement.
{"formula": "Y6GeSe2S3", "space_group": "C2/m", "property": "electric field gradients and quadrupole couplings", "method": {"name": "r²SCAN", "program": "dft", "known_error": "In our tests on 74 crystals, 83 quadrupole couplings of various elements lay typically 10% from the measured ones, and within 25% four times in five, though small ones can be far off."}, "notes": ["The gradients are for atoms at rest. Vzz is the tensor's principal value of largest size. A coupling is the size of eQVzz/h, for the isotope's tabulated quadrupole moment Q (Stone, IAEA, INDC(NDS)-0833, 2021). A site's number counts its element's sites in the structure's order."], "caution": "Some of these results are doubtful; see the notes after them.", "structure": {"cell": {"a": 6.962, "b": 12.047, "c": 6.928, "beta": 109.51}, "sites": [["Y", "4i", 0.2357, 0, 0.7396], ["Y", "8j", 0.2479, 0.1615, 0.2601], ["Ge", "2a", 0, 0, 0], ["Se", "4g", 0, 0.3336, 0], ["S", "2d", 0, 0.5, 0.5], ["S", "4h", 0, 0.1698, 0.5]], "relaxed_in": "r²SCAN", "starting_structure": "a calculated one from the Alexandria database"}, "values": {"sites": {"Y1": {"Vzz_1e21_V_per_m2": -4.09, "asymmetry": 0.06}, "Y2": {"Vzz_1e21_V_per_m2": -4.11, "asymmetry": 0.03}, "Ge": {"Vzz_1e21_V_per_m2": -0.36, "asymmetry": 0.84, "isotope": "73Ge", "quadrupole_coupling_size_MHz": 1.71, "highest_NQR_line_MHz": 0.268}, "Se": {"Vzz_1e21_V_per_m2": 1.99, "asymmetry": 0.02}, "S1": {"Vzz_1e21_V_per_m2": 1.58, "asymmetry": 0.95, "Vzz_axis": "towards a neighbouring Y", "isotope": "33S", "quadrupole_coupling_size_MHz": 2.65, "highest_NQR_line_MHz": 1.51}, "S2": {"Vzz_1e21_V_per_m2": -1.26, "asymmetry": 0.14, "Vzz_axis": "at 31° to its shortest bond (to Y)", "isotope": "33S", "quadrupole_coupling_size_MHz": 2.11, "highest_NQR_line_MHz": 1.06}}}, "ground_state": {"method": "r²SCAN", "program": "dft", "energy_above_hull_meV_per_atom": 8, "magnetic_order": "none"}, "notes_on_the_results": {"notes": ["By Löwdin's projections, S1's p orbital along the axis of Vzz holds 1.57 electrons, and the two across it 1.59 each on average; S2's p orbital along the axis of Vzz holds 1.59 electrons, and the two across it 1.58 each on average. These counts move charge from anions to cations, so they compare only between sites with like neighbours, and to about 0.03 electron. In our tests an imbalance of under 0.2 electron followed the gradient poorly.", "At Y1, Y2, Ge and Se, a coarser mesh of k-points may change the gradient by up to a quarter, or by 0.04 × 10²¹ V/m² where it is small.", "Where the asymmetry is near 1, Vzz's sign and axis say little."]}, "run_times": {"this_property": ["r²SCAN single point with electric field gradients, 2 runs (12 atoms): 15 s (288 k-points) and 24 s (9×9×9 k-mesh) on 16 vCPUs (AMD EPYC).", "r²SCAN single point (12 atoms, 288 k-points): 17 s on 16 vCPUs (AMD EPYC).", "Together these used 15 vCPU-minutes."]}}